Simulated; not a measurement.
{"formula": "EuCo2As2", "space_group": "I4/mmm", "property": "surface energy and work function", "of": {"face": "(0 0 1)", "termination": "half a plane of Eu, with As at 1.45 Å beneath it as cut"}, "method": {"name": "r²SCAN on a slab", "program": "dft", "known_error": "In our r²SCAN tests on four faces of Fe and Ni, work functions were 0.25 to 1.0 eV too low, and Fe's mean surface energy matched measurement; other magnets' are untested."}, "notes": ["The slab was started in the crystal's magnetic order, and no other was tried at the face.", "The surface stress is rough: in our test on one face of a metal, it went from 0.8 to 1.9 N/m with the mesh and the thickness.", "The moments are sizes, for each element's outermost atoms, however deep those lie. Each is within a sphere whose radius is about 0.4 of its atom's shortest bond, so a change in that bond at the face changes the value by that alone.", "The cut leaves half of one plane on each side, and a face that ends in a whole plane can have very different values.", "The cut breaks 24.7 Eu–As (3.19 Å) and 24.7 Eu–Co (3.29 Å) bonds per nm², for the two new faces together.", "The slab is bare and stoichiometric. A learned potential (PET-OMat) chose its cut and starting positions, from which r²SCAN relaxed it. A reconstruction may have been missed, and no other thickness was tried.", "The remaining notes are on the crystal's structure and ground state.", "r²SCAN puts Eu's filled 4f levels too high, which narrows the gap of a compound of divalent Eu or closes it, and its volume can be 5% too small.", "r²SCAN can give a metal moments that are too large, or that the real one lacks, and can choose the wrong order."], "caution": "Some of these results are doubtful; see the notes after them.", "values": {"surface_energy_J_per_m2": 0.94, "work_function_eV": 2.14, "tensile_surface_stress_averaged_over_directions_N_per_m": 1.0, "outer_atoms_move_out_from_slab_middle_A": {"Eu": -0.32}, "moment_within_spheres_of_topmost_atoms_μB": {"Eu": 6.85, "Co": 0.92}, "their_moment_within_spheres_in_the_crystal_μB": {"Eu": 6.76, "Co": 0.93}}, "structure": {"cell": {"a": 4.023, "c": 10.389}, "sites": [["Eu", "2a", 0, 0, 0], ["Co", "4d", 0, 0.5, 0.25], ["As", "4e", 0, 0, 0.3603]], "relaxed_in": "r²SCAN", "starting_structure": "a calculated one from the Materials Project", "slab": {"atoms": 20, "thickness_A": 10.4, "surface_cell": {"a": 4.02, "b": 8.05, "gamma": 90.0}}}, "ground_state": {"method": "r²SCAN", "program": "dft", "energy_above_hull_meV_per_atom": 0, "magnetic_order": "ferromagnetic"}, "notes_on_the_results": {"notes": ["Those differ slightly, which adds to the error of any difference between the runs, and can by itself fail a check.", "Another cut of this face gives 1.01 J/m², as the mean of its two sides."]}, "run_times": {"this_property": ["The learned potential PET-OMat, first guess at the structure, which DFT may not use (5 atoms): 8 s on 4 vCPUs (AMD EPYC).", "The learned potential PET-OMat, screening and relaxations of candidate slabs, 3 runs (at most 96 atoms): from 28 s (1 face) to 93 s (12 faces) on 16 vCPUs, summing to 3.1 min.", "r²SCAN relaxation in a fixed cell, 4 runs (spin-polarised, cell with vacuum): from 32 s (10 atoms, 81 k-points, 8 steps) to 3.1 min (20 atoms, 45 k-points, 8 steps) on 16 vCPUs, summing to 5.5 min.", "r²SCAN single point, 9 runs (spin-polarised): from 23 s (5 atoms, 2,548 k-points) to 1.9 min (30 atoms, 70 k-points, cell with vacuum) on 16 vCPUs (AMD EPYC), summing to 9.9 min.", "r²SCAN single point (5 atoms, 2,450 k-points, spin-polarised): 2.5 min on 4 vCPUs (AMD EPYC).", "r²SCAN relaxation in a fixed cell (30 atoms, 36 k-points, spin-polarised, cell with vacuum, 6 steps): 18 min on 16 vCPUs (AMD EPYC).", "Together these used 9.9 vCPU-hours.", "These runs were for 5 cuts of its faces together."]}}